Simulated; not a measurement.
{"formula": "Y4O4S3", "space_group": "Amm2", "property": "refractive index and optical absorption", "method": {"name": "r²SCAN by independent particles, moved to HSE06's gap, without excitons, local fields, phonons or spin–orbit coupling", "program": "dft", "known_error": "In our tests on 54 crystals with direct gaps over 1.2 eV, it missed the refractive index measured below the gap by 3% on average, while Abbe numbers were about a quarter too high, and absorption near the edge was often only half the measured."}, "notes": ["Local fields, which are strong in a molecule or a molecular ion, would lower the index most along its bonds, and can halve the birefringence.", "The onsets share the error of HSE06's gap. In our tests on 150 semiconductors to which it gave 1 to 4 eV, HSE06 missed the measured gap by 0.3 eV on average, and was up to about 1 eV too narrow in ionic ones.", "Coordinates of k are in the reciprocal axes of the conventional cell.", "The remaining notes are on the crystal's structure and ground state.", "The gap in r²SCAN is typically 20 to 30% too narrow, by our tests."], "values": {"refractive_index_at_long_wavelengths": 2.3, "electronic_permittivity": 5.28, "refractive_index_at_589_nm": 2.41, "refractive_index_at_589_nm_by_polarisation": {"along a": 2.78, "along b": 2.25, "along c": 2.15}, "birefringence_at_long_wavelengths": 0.487, "birefringence_at_589_nm": 0.634, "abbe_number": 15, "onset_of_direct_absorption_at_1_per_μm_eV": 3.71, "onset_above_band_gap_eV": 0.62, "onset_of_direct_absorption_at_10_per_μm_eV": 3.78, "direct_absorption_at_589_nm_per_μm": 0, "efficiency_of_an_ideal_solar_cell_0.5_μm_thick_by_direct_absorption_percent": 0.5}, "structure": {"cell": {"a": 8.155, "b": 3.775, "c": 12.082}, "sites": [["Y", "2a", 0, 0, 0], ["Y", "2b", 0.5, 0, 0.0175], ["Y", "4c", 0.2358, 0, 0.6865], ["O", "2a", 0, 0, 0.5925], ["O", "2b", 0.5, 0, 0.6198], ["O", "4c", 0.2449, 0, 0.0854], ["S", "2a", 0, 0, 0.3172], ["S", "4c", 0.3683, 0, 0.3521]], "relaxed_in": "r²SCAN", "starting_structure": "a calculated one, made by putting other elements into a structure from the Materials Project or the Crystallography Open Database and relaxing it with the learned potential PET-OMat"}, "ground_state": {"method": "r²SCAN", "program": "dft", "energy_above_hull_meV_per_atom": 27, "magnetic_order": "none"}, "notes_on_the_results": {"notes": ["Every transition is moved up by 0.67 eV, which makes the least direct gap 3.09 eV, as in HSE06. That is also its band gap.", "The transition across r²SCAN's least direct gap, at the zone-boundary point k = (0.5, 0, 0), is forbidden or nearly so: its Kane energy 2|p|²/m is under 0.01 eV. The first transition at that point whose mean Kane energy is 1 eV or more lies 0.64 eV higher.", "Direct absorption that is under 1 per μm, but can still matter in a thick piece, begins at the least direct gap of 3.09 eV.", "Some polarisation reaches 1 per μm at 3.70 eV, and at 4.31 eV all of them do, a spread of 0.62 eV. By axis, it is first reached at 3.70 eV along a, 4.22 eV along b and 4.31 eV along c.", "Up to 10 eV, the mean ε₂, smoothed, has peaks of 8.7 at 4.0 eV and 7.9 at 7.8 eV.", "Sunlight (AM1.5G) offers 1.4 mA/cm² above the band gap of 3.09 eV, of which a film 500 nm thick on a mirror, with no reflection at its front, absorbs 0.2. With only the radiative loss of a perfect absorber with that gap, a film's efficiency would be 0.5%."]}, "run_times": {"this_property": ["HSE06 single point with band energies (11 atoms, 48 k-points, bands at 3 k-points): 18 s on 16 vCPUs (Intel Xeon 6975P-C).", "r²SCAN single point with independent-particle optics, 2 runs (11 atoms, 96 k-points): 24 s (1 k-point for the optics, 38 empty bands) and 2.7 min (58 empty bands) on 4 vCPUs (AMD EPYC).", "Together these used 17 vCPU-minutes."]}}